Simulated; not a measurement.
{"formula": "Ni5Rh6Ir", "space_group": "Cmmm", "property": "electric field gradients and quadrupole couplings", "method": {"name": "r²SCAN", "program": "our DFT code", "known_error": "These runs use our DFT code's usual PAW data, as the ground state did."}, "notes": ["The gradients are for atoms at rest. Vzz is the tensor's principal value of largest size. A coupling is the size of eQVzz/h, for the isotope's tabulated quadrupole moment Q (Stone, IAEA, INDC(NDS)-0833, 2021). A site's number counts its element's sites in the structure's order.", "Spin–orbit coupling is left out, which can move the gradients at and beside Ir. In our tests it moved some heavy elements' by next to nothing, and Bi's in Bi₂Se₃ by over half.", "The gradients are those of the magnetic state, whose order, uneven filling of the orbitals or slight distortion can give a site a gradient or an asymmetry that the structure's symmetry forbids. Where it makes a site's atoms differ, the largest is given. An NQR line leaves out the hyperfine field of that order, which would split it.", "The remaining notes are on the crystal's structure and ground state.", "r²SCAN can give a metal moments that are too large, or that the real one lacks, and can choose the wrong order."], "caution": "Some of these results are doubtful; see the notes after them.", "structure": {"cell": {"a": 3.72, "b": 11.178, "c": 7.309}, "sites": [["Ni", "2a", 0, 0, 0], ["Ni", "4i", 0, 0.3353, 0], ["Ni", "4j", 0, 0.3331, 0.5], ["Rh", "4l", 0, 0.5, 0.2462], ["Rh", "8n", 0, 0.1683, 0.2472], ["Ir", "2d", 0, 0, 0.5]], "relaxed_in": "r²SCAN", "starting_structure": "a calculated one from the Alexandria database"}, "values": {"sites": {"Ni1": {"Vzz_1e21_V_per_m2": -3.07, "asymmetry": 0.13, "isotope": "61Ni", "quadrupole_coupling_size_MHz": 12.0, "highest_NQR_line_MHz": 6.02}, "Ni2": {"Vzz_1e21_V_per_m2": -1.9, "asymmetry": 0.03, "isotope": "61Ni", "quadrupole_coupling_size_MHz": 7.44, "highest_NQR_line_MHz": 3.72}, "Ni3": {"Vzz_1e21_V_per_m2": -0.36, "asymmetry": 0.91, "isotope": "61Ni", "quadrupole_coupling_size_MHz": 1.4, "highest_NQR_line_MHz": 0.791}, "Rh1": {"Vzz_1e21_V_per_m2": -0.84, "asymmetry": 0.7}, "Rh2": {"Vzz_1e21_V_per_m2": 0.57, "asymmetry": 0.87}, "Ir": {"Vzz_1e21_V_per_m2": -4.0, "asymmetry": 0.32, "Vzz_axis": "along c", "isotope": "191Ir", "quadrupole_coupling_size_MHz": 78.9, "highest_NQR_line_MHz": 40.1}}}, "ground_state": {"method": "r²SCAN", "program": "our DFT code", "energy_above_hull_meV_per_atom": 43, "magnetic_order": "ferromagnetic"}, "notes_on_the_results": {"notes": ["By Löwdin's projections in our DFT code, Ir's d orbitals hold 7.86 electrons, and dxy + dx²−y² − (dxz + dyz)/2 − dz² is +0.05, with z along the axis of Vzz. These counts move charge from anions to cations, so they compare only between sites with like neighbours, and to about 0.03 electron. A positive imbalance makes Vzz more positive, but uneven p orbitals, which aren't counted, often outweigh it.", "The gradient at Ir is less sure than the known error says.", "The gradient at Ni1, Ni2 and Ni3 is less sure than the known error says. In our repeats of gradients over 0.3 × 10²¹ V/m² that passed our other checks, our DFT code's and VASP's sizes differed by over a quarter at 17 of 48 sites of Ni, against 4% of the sites of most other elements.", "At Ni1, Ni2, Ni3, Rh1 and Rh2, a coarser mesh of k-points may change the gradient by up to a quarter, or by 0.04 × 10²¹ V/m² where it is small.", "Where the asymmetry is near 1, Vzz's sign and axis say little."]}, "run_times": {"this_property": ["Our DFT code, r²SCAN single point with electric field gradients (12 atoms, 1,152 k-points, spin-polarised): 1.8 min on 16 vCPUs (Intel Xeon).", "Our DFT code, r²SCAN single point with electric field gradients on a coarser k-mesh as a check (12 atoms, 600 k-points, spin-polarised): 1.8 min on 16 vCPUs (Intel Xeon).", "Our DFT code, r²SCAN single point (12 atoms, 800 k-points, spin-polarised): 77 s on 16 vCPUs (Intel Xeon).", "Together these used 78 vCPU-minutes."]}}